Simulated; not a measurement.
{"formula": "ZnS", "space_group": "R3m", "property": "effective masses", "method": {"name": "r²SCAN without spin–orbit coupling or phonons, as the bare bands' conductivity masses, averaged over each edge's carriers at 300 K", "program": "The DFT code and BoltzTraP2 26.3.1", "known_error": "In our tests against HSE06 with spin–orbit coupling, r²SCAN's mean masses were 8% off for the electrons of 12 semiconductors and 13% off for the holes of nine, which were mostly too light."}, "notes": ["A carrier's mass is the harmonic mean over directions.", "The distance to the next band is the least at one k-point, among the states within 0.1 eV of the edge.", "Spin–orbit coupling splits a degenerate valence top, and can make the holes' density-of-states mass lighter.", "The remaining notes are on the crystal's structure and ground state.", "The gap in r²SCAN is typically 20 to 30% too narrow, by our tests."], "caution": "Some of these results are doubtful; see the notes after them.", "values": {"electron_mass_mₑ": 0.22, "electron_masses_by_direction_mₑ": {"in the ab plane": 0.21, "along c": 0.25}, "electron_density_of_states_mass_mₑ": 0.2, "effective_density_of_conduction_states_at_300_K_per_cm3": 2.3e+18, "conduction_bottom_at": "Γ", "distance_to_the_next_conduction_band_eV": 0.02, "hole_mass_mₑ": 1.4, "hole_masses_by_direction_mₑ": {"in the ab plane": 1.1, "along c": 3.0}, "hole_density_of_states_mass_mₑ": 1.9, "effective_density_of_valence_states_at_300_K_per_cm3": 6.6e+19, "valence_top_at": "Γ", "distance_to_the_next_valence_band_eV": 0.0}, "measured": ["Measured on ZnS (hexagonal (C6v)): electron mass 0.28 m_e (single crystal).", "Measured on ZnS (wurtzite, P63mc): electron mass 0.28 m_e (in the basal plane).", "Measured on ZnS (wurtzite, P63mc): electron mass 0.28 m_e (along c).", "Measured on ZnS (phase not stated): electron mass 0.28 m_e (at Γ).", "Measured on ZnS (wurtzite, P63mc): electron mass 0.27 m_e (in the basal plane).", "Measured on ZnS (phase not stated): hole mass 0.59 m_e.", "Measured on ZnS (α, P63mc): hole mass 0.5 m_e (in the basal plane).", "Measured on ZnS (wurtzite, P63mc): hole mass 1.4 m_e (along c, top valence band (Γ9), approximate).", "Measured on ZnS (wurtzite, P63mc): hole mass 0.6 m_e.", "Measured on ZnS (wurtzite, P63mc): hole mass 0.48 m_e (in the basal plane, A valence band).", "Measured on ZnS (phase not stated): hole mass 1.4 m_e (along c).", "Measured on ZnS (wurtzite, P63mc): hole mass 0.51 m_e (in the basal plane).", "Measured on ZnS (hexagonal): hole mass 1.4 m_e (along c, heavy hole)."], "structure": {"cell": {"a": 3.81, "c": 168.143}, "sites": [["Zn", "3a", 0, 0, 0], ["Zn", "3a", 0, 0, 0.0371], ["Zn", "3a", 0, 0, 0.0741], ["Zn", "3a", 0, 0, 0.1296], ["Zn", "3a", 0, 0, 0.1667], ["Zn", "3a", 0, 0, 0.2222], ["Zn", "3a", 0, 0, 0.2778], ["Zn", "3a", 0, 0, 0.3148], ["Zn", "3a", 0, 0, 0.3889], ["Zn", "3a", 0, 0, 0.4445], ["Zn", "3a", 0, 0, 0.5186], ["Zn", "3a", 0, 0, 0.5741], ["Zn", "3a", 0, 0, 0.6296], ["Zn", "3a", 0, 0, 0.6852], ["Zn", "3a", 0, 0, 0.7593], ["Zn", "3a", 0, 0, 0.8149], ["Zn", "3a", 0, 0, 0.8704], ["Zn", "3a", 0, 0, 0.9259], ["S", "3a", 0, 0, 0.0232], ["S", "3a", 0, 0, 0.0603], ["S", "3a", 0, 0, 0.1158], ["S", "3a", 0, 0, 0.1528], ["S", "3a", 0, 0, 0.2084], ["S", "3a", 0, 0, 0.2639], ["S", "3a", 0, 0, 0.301], ["S", "3a", 0, 0, 0.375], ["S", "3a", 0, 0, 0.4306], ["S", "3a", 0, 0, 0.5047], ["S", "3a", 0, 0, 0.5602], ["S", "3a", 0, 0, 0.6157], ["S", "3a", 0, 0, 0.6713], ["S", "3a", 0, 0, 0.7454], ["S", "3a", 0, 0, 0.8009], ["S", "3a", 0, 0, 0.8565], ["S", "3a", 0, 0, 0.912], ["S", "3a", 0, 0, 0.9861]], "relaxed_in": "r²SCAN", "starting_structure": "a calculated one from the Materials Project"}, "ground_state": {"method": "r²SCAN", "program": "dft", "energy_above_hull_meV_per_atom": 0, "magnetic_order": "none"}, "notes_on_the_results": {"notes": ["Two bands meet at the valence top, to within 5 meV.", "A check of the slopes at some points suggests that the interpolation makes the holes about 8% too heavy."]}, "run_times": {"this_property": ["r²SCAN single point with band energies, 8 runs (36 atoms, 49 k-points): from 31 s (bands at 16 k-points) to 3.6 min (bands at 160 k-points) on 16 vCPUs (Intel Xeon), summing to 15 min.", "BoltzTraP2, band interpolation and Boltzmann transport (36 atoms, 26 bands, 118 irreducible k-points): 23 s on 4 vCPUs (AMD EPYC).", "Together these used 3.9 vCPU-hours."]}}